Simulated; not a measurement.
{"formula": "Ba2MgWO6", "space_group": "Fm-3m", "property": "point defect", "of": {"defect": "F on O's site"}, "method": {"name": "r²SCAN supercell at one k-point, searched from several starting structures in PBEsol, relaxed in VASP, given its energies by single points in our DFT code, corrected for its size, and set against HSE06's band edges", "program": "VASP 6.6.1 for the supercells' structures, with our DFT code for their energies, our DFT code for the band edges and the permittivity, and pydefect 0.10.1 for the correction", "known_error": "Twenty donors' levels were 0.15 eV from measured ones on average, but the seven deeper than 0.1 eV were 0.4 off and the worst 1.4; formation energies were 0.5 eV off for Schottky and Frenkel pairs, nearly all in halides, and a like calculation of neutral oxygen vacancies was 0.8 eV off. All those tests but the oxygen vacancies' had VASP's energies for the supercells, and not our DFT code's. The cells weren't relaxed again in our DFT code, which would usually change the energies only slightly. A capture's relaxation and emission peak are more sensitive to that."}, "notes": ["Charges from +1 to −1 were calculated, in a supercell of 60 atoms whose images lie 9.9 Å apart. There, at one mean-value k-point, away from Γ, VASP relaxed eight defect structures with PBEsol, and then, with r²SCAN, the best at each charge that the defect held. A relaxation stops, often at its first step in the second functional, once it is predicted to gain under 4 meV more in the first or 8 meV in the second, and that gain is counted. One that runs out of steps may have up to 50 meV left. The size correction (after Kumagai and Oba) uses a static permittivity of 21.", "Only the nearest neighbours are listed, so longer bonds may be left out. In such a compound of W, HSE06's gap may be too wide as well as too narrow, and the levels' depths err with it. The edges' error also passes into the formation energies of charged states, and of those with a shallow or localised carrier.", "The remaining notes are on the crystal's structure and ground state.", "In a wide-gap oxide of Ti, V, Nb, Ta, Mo or W, the gap in r²SCAN is typically 0 to 15% below the measured edge of absorption, by our tests."], "caution": "Some of these results are doubtful; see the notes after them.", "structure": {"cell": {"a": 8.113}, "sites": [["Ba", "8c", 0.25, 0.25, 0.25], ["Mg", "4a", 0, 0, 0], ["W", "4b", 0.5, 0.5, 0.5], ["O", "24e", 0.262, 0, 0]], "relaxed_in": "r²SCAN", "starting_structure": "a measured one from the Crystallography Open Database"}, "values": {"host_band_gap_eV": 4.32, "stable_charges": [1, 0], "further_charges_may_be_stable": true, "transition_levels": [{"charges": "+1/0", "above_valence_band_eV": 3.44, "below_conduction_band_eV": 0.88, "kind": "electron localised at the defect"}], "formation_energy_with_fermi_level_at_valence_band_top_eV": {"+1": -2.86, "0": 0.58}, "formation_energy_with_fermi_level_in_mid_gap_eV": -0.7, "growth_for_these_energies": {"favours_the_defect": "most", "chemical_potentials_from_elements_at_0_K_eV": {"F": -4.55, "O": -3.45}, "in_equilibrium_with": ["elemental W", "solid MgO from the Materials Project", "solid BaF₂ from the Materials Project", "solid BaWO₄ from the Materials Project"]}, "unpaired_electrons": {"+1": 0, "0": 1}, "capture_of_a_carrier": {"charge_before": 0, "captures": "hole", "zero_phonon_line_eV": 3.44, "relaxation_energy_eV": 0.99, "mean_phonon_energy_meV": 77, "huang_rhys_factor": 12.9, "classical_barrier_to_nonradiative_capture_eV": 1.51, "emission_peak_if_radiative_eV": 2.45, "emission_width_at_300_K_eV": 0.69}}, "ground_state": {"method": "r²SCAN", "program": "our DFT code", "energy_above_hull_meV_per_atom": 0, "magnetic_order": "none"}, "notes_on_the_results": {"notes": ["Aligned by the mean electrostatic potential, HSE06's valence-band top lies 0.75 eV below r²SCAN's, and its conduction-band bottom 0.36 eV above r²SCAN's, whose gap is 3.21 eV with the supercell's settings. These values leave out spin–orbit coupling, which narrows the ground state's gap by 0.03 eV. Unless it is said below, a deep level stays put while those edges move, so its depth changes by that edge's shift.", "The formation energies and levels are from single points in our DFT code with r²SCAN, at the same k-point, on the structures that VASP relaxed: the perfect cell's and the defect's at charges of +1 and 0, and also as the trapped electron distorts it. The elements' energies are our DFT code's too, as the chemical potentials are. The structures, the spins, the orbitals that decide which states count and the relaxation that follows a capture are VASP's. So are r²SCAN's own gap and band edges above, and the energy by which the perfect crystal traps a carrier, which therefore compares only roughly with the energies here.", "At the level (+1/0) the electron is localised on a single W (one with 1 F and 5 O neighbours). Its energy is taken from the orbital that it fills, in the distorted cell with that orbital empty, since r²SCAN would spread it out, and moves with the conduction-band bottom from r²SCAN to HSE06. It isn't known whether the defect can turn negative, since no starting structure put a second electron into the first one's distortion.", "At a charge of +1, it has 1 Mg at 2.09 Å, 1 W at 2.23 Å and 4 Ba at 2.89 Å, where O had 1 W at 1.93 Å, 1 Mg at 2.13 Å and 4 Ba at 2.87 Å. At a charge of 0 the defect has the localised electron. 70% of its orbital is on one W, with 24% in all on three O nearby. The W's 5 bonds to O, of 1.81 to 1.90 Å, lengthen by between 0.01 and 0.10 Å, and its bond to F, of 2.23 Å, hardly changes.", "At a charge of 0 the defect can capture a hole from the valence-band top, which frees 3.44 eV. The atoms then move, by 2.1 amu^½ Å in mass-weighted distance, and give 0.99 eV to phonons, so the emission peaks at 2.45 eV. Of that relaxation, 0.36 eV is the correction for the cell's size, mostly for the ions' polarisation beyond it. The motion and its forces are only those within the cell. By the forces that set off that motion, the phonons' mean energy is 77 meV, and so the Huang–Rhys factor is 13. That makes the band 0.65 eV wide at half its height in the cold, and 0.69 eV at 300 K. The two states' parabolas cross 1.5 eV up, which is the classical barrier to capture without light. Any error in HSE06's gap passes into these energies. Stiff modes rule the phonons' mean energy, so the Huang–Rhys factor is a lower bound. The hole is taken from its band's edge, though by this method it first traps itself in this crystal, by 0.46 eV, which would lower the zero-phonon line by as much. In our tests in GaN, this method's emission peaks were 0.15 to 0.9 eV too low.", "At a charge of −1 the extra electrons spread widely from each of the search's usual starting structures that settled in PBEsol, whose conduction band lies too low. So three distorted starting structures were relaxed again at a k-point where that band lies 0.07 eV higher. None gave a settled structure with those electrons localised in the gap. A DX centre isn't ruled out.", "By this method an electron also traps itself in the perfect crystal, by 0.35 eV, so no more than the rest of its depth binds it to the defect.", "F₂ and O₂ are taken as no richer than at 1000 K and 1 bar, and all else is at 0 K. With the Fermi level less than 2.86 eV above the valence-band top its energy is below zero, so it would form until it had pushed the Fermi level back."]}, "run_times": {"this_property": ["Our DFT code, HSE06 single point (10 atoms, 4×4×4 k-mesh): 11 s on 16 vCPUs (AMD EPYC).", "Our DFT code, r²SCAN single point with band energies, 2 runs (10 atoms, 5×5×5 k-mesh): 5 s (bands at 16 k-points) and 7 s (bands at 4 k-points) on 4 vCPUs (Intel Xeon).", "Our DFT code, r²SCAN DFPT Γ-point phonons, permittivity and Born charges with their ground state (10 atoms, 4×4×4 k-mesh, further k-points of its own for the field's response): 27 s on 4 vCPUs (AMD EPYC).", "pydefect, finite-size charge corrections, 11 runs: 2 to 3 s each on 4 vCPUs (AMD EPYC), summing to 30 s.", "Our DFT code, r²SCAN single point, 4 runs (60 atoms, 1 k-point): from 20 s (charged cell) to 37 s (spin-polarised) on 4 vCPUs (Intel Xeon), summing to 1.7 min.", "Its runs, timed or not, include those on the perfect crystal, and any on an element, but not those behind its hull of competing phases."]}}